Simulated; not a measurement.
{"formula": "Zn2FeV3O8", "space_group": "R-3m", "property": "refractive index and optical absorption", "method": {"name": "r²SCAN+U by independent particles, moved to HSE06's gap, without excitons, local fields, phonons or spin–orbit coupling", "program": "dft", "known_error": "We have no test on magnets, and in our tests on 54 other crystals with direct gaps over 1.2 eV, it missed the refractive index measured below the gap by 3% on average."}, "notes": ["HSE06 can hold up moments and open a false gap in a compound that is really a metal, as many with one d electron or a mixed valence are.", "The onsets share the error of HSE06's gap. In our tests on 44 magnetic insulators of 3d metals, HSE06 missed the measured gap, mostly an edge of absorption, by 0.7 eV on average, and was usually too wide.", "Coordinates of k are in the reciprocal axes of the conventional cell.", "The remaining notes are on the crystal's structure and ground state.", "In our tests on oxides, the gap in r²SCAN with a U missed measured ones by 0.5 eV on average, and was about as often too wide as too narrow.", "r²SCAN+U can choose the wrong magnetic order, or give one to a crystal that really has none."], "caution": "Some of these results are doubtful; see the notes after them.", "values": {"refractive_index_at_long_wavelengths": 2.23, "electronic_permittivity": 4.97, "refractive_index_at_589_nm": 2.52, "refractive_index_at_589_nm_by_polarisation": {"across c": 2.58, "along c": 2.4}, "birefringence_at_long_wavelengths": 0.058, "birefringence_at_589_nm": 0.177, "abbe_number": null, "onset_of_direct_absorption_at_1_per_μm_eV": 2.34, "onset_above_band_gap_eV": 0.16, "onset_of_direct_absorption_at_10_per_μm_eV": 2.35, "direct_absorption_at_589_nm_per_μm": 0, "efficiency_of_an_ideal_solar_cell_0.5_μm_thick_by_direct_absorption_percent": 14.5}, "structure": {"cell": {"a": 5.951, "c": 14.595}, "sites": [["Zn", "6c", 0, 0, 0.3758], ["Fe", "3a", 0, 0, 0], ["V", "9d", 0.5, 0, 0.5], ["O", "6c", 0, 0, 0.2387], ["O", "18h", 0.1539, 0.8461, 0.0867]], "relaxed_in": "r²SCAN+U (U = 2.5 eV on Fe and 1 eV on V)", "starting_structure": "a guess, made by putting other elements into another crystal's structure, and relaxing or resizing it with learned potentials"}, "ground_state": {"method": "r²SCAN+U", "program": "dft", "energy_above_hull_meV_per_atom": 1, "magnetic_order": "ferrimagnetic"}, "notes_on_the_results": {"notes": ["Every transition is moved up by 1.29 eV, which makes the least direct gap 2.34 eV, as in HSE06. The band gap in HSE06 is 2.18 eV, and without phonons nothing is absorbed between the two.", "The transition across r²SCAN+U's least direct gap, at a point near k = (0.22, 0.22, 1.44), is weak: its Kane energy 2|p|²/m is 0.07 eV, as a mean over polarisations (0.10 across c and 0.01 along c). No transition at that point up to 3.0 eV higher has a mean Kane energy of 1 eV. But absorption is strong just above that gap, so the transition across the least direct gap doesn't describe the edge.", "Up to 9 eV, the mean ε₂, smoothed, has peaks of 3.4 at 3.0 eV and 6.7 at 8.6 eV.", "The mean index rises by 0.0997 from 656 to 486 nm, for an Abbe number of 15.3, which doesn't count, since the crystal absorbs at or near those wavelengths.", "Sunlight (AM1.5G) offers 10.9 mA/cm² above the band gap of 2.18 eV, of which a film 500 nm thick on a mirror, with no reflection at its front, absorbs 8.4 by direct transitions. With only the radiative loss of a perfect absorber with that gap, a film's efficiency would be 14.5%. That is as uncertain as the absorption near the edge.", "The shift exceeds the gap that it corrects, so the strength of the absorption near the edge is uncertain. Where that absorption is strong, the index is uncertain too, even at long wavelengths. In a magnet one shift for all transitions is crude, and those within an ion's own shell, which colour many such crystals, are missing."]}, "run_times": {"this_property": ["HSE06 single point with band energies (14 atoms, 4×4×4 k-mesh, bands at 2 k-points, spin-polarised): 51 s on 16 vCPUs (AMD EPYC).", "r²SCAN+U single point with independent-particle optics, 2 runs (14 atoms, 320 k-points, spin-polarised): 42 s (1 k-point for the optics, 38 empty bands) and 12 min (56 empty bands) on 4 vCPUs (AMD EPYC).", "Together these used 64 vCPU-minutes."]}}